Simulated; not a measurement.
{"title": "Selective deposition: a molecule's loss from a full layer of pyridine on bare Ru(0001), by H₂ [hydrogen]", "notation": "A star marks what is bound to the surface. Where an atom or a bond is called the face's, it may be the layer's.", "scope": "Only a few sorts of loss were searched, and “the by-product” is whatever leaves the layer. The co-reactant has to react within the layer. Any that splits elsewhere on the metal and diffuses in is left out. No other isomer of what leaves was searched.", "series": [{"series": "Selective deposition: a molecule's loss from a layer of pyridine on each surface, by H₂ [hydrogen]", "what_changes": "the surface"}, {"series": "Selective deposition: a molecule's loss from a layer of each inhibitor on bare Ru(0001), by H₂ [hydrogen]", "what_changes": "the inhibitor"}, {"series": "Selective deposition: a molecule's loss from a layer of pyridine on bare Ru(0001), by each co-reactant", "what_changes": "the co-reactant"}], "method": {"slab": "The slab was cut from the bulk crystal, with 4 atomic layers. The lowest 2 are held at the bulk's places. Its pattern was then repeated in a wider cell. It carries a layer of C₅H₄N from pyridine, held by C–Ru and N–Ru bonds (pyridine → C₅H₄N* + ½ H₂), with 8 in the cell, or 5.1 per nm². Learned potentials proposed that packing, and it's full by our own criterion. For each sort of loss up to three molecules were tried, from the half that the potential finds better held (or the nearest pairs, for a disulfide), and the easiest is given. A weaker one may go sooner, and the last ones later. For this record DFT relaxed all but the 50 held atoms of the slab's 180 (Ru₁₀₀C₄₀H₃₂N₈), in a periodic cell of 13.49 by 13.49 Å at 120° (1.57 nm²) that is 27.5 Å high.", "dft": "Plane-wave PAW DFT, with a cutoff of 510 eV (around which the plane waves fade out), a 2×2 mesh of k-points shifted from Γ by 0.5 and 0.5 of a step, Gaussian smearing of 0.2 eV and a dipole correction. Each gas is one molecule in a box, at the same cutoff. Structures were converged on r²SCAN+rVV10's own forces, to 0.03 eV/Å unless a doubt says otherwise, by our optimiser, in which a learned potential only chooses the next point. Each energy is then a single point with a search for lower electronic states, magnetic ones included. The values in optB88-vdW, rev-vdW-DF2 and RPBE are such single points on r²SCAN+rVV10's structures, and not those methods' own minima or saddles. RPBE has no dispersion term, so can put a state that dispersion binds, as it does a large adsorbed molecule, far too high.", "search_for_poses": "The bound state is the lowest unreacted one that the searches for reactions met, so only places near the reacting sites were tried.", "search_for_reactions": "The sorts of reaction were chosen by rule, from the molecule's groups and the face's sites. Each was searched with the potential PET-MAD (PET-MAD-S 1.6, learned from r²SCAN without spin), with D3(BJ) added, from many docked starts at a few sites of each kind, by climbing from half-made bonds and by driving them. DFT followed the likeliest paths of the likeliest sorts, going by their tops and by how firmly their products are held. A product is its own path's, and a lower one may lie at another site. A saddle has a negative curvature in DFT, and was followed down on both sides. No barrier was searched for between the gas, the bound state and a path's own start. A lower path, or another reaction altogether, may exist.", "warnings": "The optimiser's points go through the program's interface for dynamics, which can warn of a trajectory's energy whenever the search jumps to an unrelated structure. A real change of electronic state at a given structure shows against its single point, and is then listed as a doubt.", "states": "All of these are r²SCAN+rVV10's, unless a key names another method. An atom's number is its place in the cell, and a bonded neighbour is any atom within about 1.3 times the sum of the covalent radii, which at a saddle can be a mere contact. Energies count from the surface before the step, with any arriving gas far away. An imaginary wavenumber is from DFT's curvature along a direction that the optimiser's model gave, so its size is a lower limit. Where a molecule has no bound empty level, its LUMO is a state of its box. The dipole is the whole cell's, and is positive where its positive end is on top. Lists of vibrations hold the other atoms still, and so can give a smaller imaginary one. Positions are those of the molecule and the atoms that hold it, with the vacuum along +z."}, "known_errors": ["This method's transition states missed our check against measurements: r²SCAN+rVV10 put 18 of 19, mostly of small molecules on silicon and metals, lower against the gas than experiments do, and was off by 0.38 eV on average (76% of their mean size, or 3.7 decades in a rate at 250 °C), and rev-vdW-DF2 by 0.30 eV (59%). A second check judged r²SCAN+rVV10's mean errors by pass marks that we fixed beforehand. Its measurements are mostly of small molecules, and its desorptions mostly of weakly bound ones, near 200 K. The 55 free-energy barriers to desorption from metals were 22% off, mostly too high, which passes, but is no better than guessing one value for all (rev-vdW-DF2 was 30% off, mostly too low, and misses). Without Au and Ag r²SCAN+rVV10's error is 32%, which would miss. The 31 on bare oxides and graphite were 18% off, which passes (rev-vdW-DF2 was 29% off, and misses). The 20 prefactors of desorption were 1.5 decades off, mostly too high, which only just passes, but is no better than guessing one value for all. The 16 free-energy barriers to a first reaction on metals were 26% off, mostly too low, which misses (rev-vdW-DF2 was 26% off, mostly too low, and misses). The 14 free-energy barriers to a layer's decomposition on metals were 51% off, mostly too high, which misses, and is no better than guessing one value for all (rev-vdW-DF2 was 50% off, and misses). The worst was four times too high, in a perfect layer that left its fragments no free site, and 3 more layers gave no value. The 10 chances that a precursor reacts at a collision were 4.2 decades off, too high in 8, which misses, and is no better than guessing one value for all (rev-vdW-DF2 was 4.0 decades off, too high in 8, and misses). About half of those references are our estimates from the dose that saturates a face, whereas the calculation is for its best site. The 12 chances that H₂ or CH₄ reacts at a collision with a metal were 1.6 decades off, too high in 12, which passes (rev-vdW-DF2 was 1.0 decades off, too high in 10, and passes). The 43 full layers' densities were 27% off, which misses. On metals the outcome was right for 42 of 43 molecules that react on heating, and 18 of 27 that leave whole, which misses. Another 5 of its slowest cases hadn't ended. No rate was checked for a precursor of Mo, Ru or Hf, on a native oxide, or for any precursor on a layer.", "Outside the rates, energies are electronic ones, extrapolated to no smearing, with no zero-point, thermal or entropy terms and no spin–orbit coupling. They hold for this slab and coverage, and the slab's size wasn't varied for this case.", "The layer is one small, perfect patch, and its neighbours' rearranging adds noise to every energy. A molecule beside a gap, a step or an earlier loss may go much sooner. One that has made further bonds to the face or to its neighbours, which this layer leaves out, may go much later.", "These are calculated steps on ideal slabs, and no forecast of whether or where a film grows, even where the methods agree. A rule that we built on such steps called 22 of 50 published cases of selective deposition rightly (44%), where always saying “no selectivity” gets 25."], "doubts": ["Some of these results are doubtful; see the notes after them."], "binding": {"value": {"quantity": "adsorption energy, which is negative where it binds. With its sign turned it's the barrier to desorption, if none lies in the way of adsorption"}, "held_by": "no bond or hydrogen bond, going by distances", "shortest_distances_Å": {"its H to the face's H": 2.54}, "states": {"the surface alone": {"bonded_neighbours_Å": {"H117": "C111 1.09", "C172": "H178 1.08, C173 1.38, C171 1.39"}, "bader_charges_e": {"H117": 0.01, "C172": -0.01}, "work_function_eV": 2.64, "dipole_e_Å": 2.17}, "the free molecule": {"bonded_neighbours_Å": {"H181": "H182 0.74"}, "bader_charges_e": {"H181": 0.0}, "homo_lumo_gap_eV": {"r²SCAN+rVV10": 10.91}}, "the bound molecule": {"bonded_neighbours_Å": {"H117": "C111 1.09", "C172": "H178 1.08, C173 1.38, C171 1.39", "H181": "H182 0.74"}, "bader_charges_e": {"H117": 0.01, "C172": -0.01, "H181": 0.02, "sum over the atoms from the gas": 0.0}, "work_function_eV": 2.66, "dipole_e_Å": 2.15}}, "vibrations": {"method": "r²SCAN+rVV10, harmonic, with imaginary wavenumbers written as negative", "moving_atoms": "H2", "zero_point_energy_less_the_reactants_eV": 0.05, "wavenumbers_per_cm": [4389, 257, 227, 139, 124, 56]}}, "reactions": [{"sort": "the group's replacement by the co-reactant", "equation": "C₅H₄N* + H₂ → pyridine + H*", "reacting_bonds": {"where_the_path's_search_began": "at a Ru atom bonded to one C and nine Ru, for the second molecule that was tried", "bonds_to_form": ["H182–C135"], "bonds_to_break": ["H181–H182"], "pairs_that_the_search_drew_together": ["H181–Ru81"], "bonds_free_to_break_or_stay": ["N134–Ru82", "N134–Ru86", "C135–Ru81", "C135–Ru86"]}, "outcome": "Two saddles were found on the path. The product has a lower form, which a learned potential found and DFT relaxed, and the way to it wasn't calculated.", "doubts": ["Some of these results are doubtful; see the notes after them."], "values": [{"quantity": "barrier, from the bound molecule to the highest saddle"}, {"quantity": "energy of the highest saddle, from the reactants apart", "eV": {"optB88-vdW": 0.47, "rev-vdW-DF2": 0.47, "RPBE": 0.6}}, {"quantity": "largest rise to a saddle on the path itself, between the two states that give it in r²SCAN+rVV10", "definition": "The energy of saddle 2 less that of the path's start. It's the path's largest rise from a minimum to a later saddle.", "eV": {"r²SCAN+rVV10": 1.21, "optB88-vdW": 1.02, "rev-vdW-DF2": 1.12, "RPBE": 0.88}, "agreement": "The slab's 3 methods with dispersion span 0.19 eV, or 16% of r²SCAN+rVV10's value."}, {"quantity": "reaction energy with all the products on the surface, from the reactants apart", "eV": {"r²SCAN+rVV10": 0.28, "optB88-vdW": 0.31, "rev-vdW-DF2": 0.35, "RPBE": 0.35}, "agreement": "The slab's 3 methods with dispersion agree on the sign, and span 0.07 eV, or 25% of r²SCAN+rVV10's value. RPBE, without dispersion, has the same sign as r²SCAN+rVV10."}, {"quantity": "reaction energy with the by-product in the gas, from the reactants apart", "eV": {"r²SCAN+rVV10": 1.06, "optB88-vdW": 1.0, "rev-vdW-DF2": 0.92, "RPBE": -1.1}, "agreement": "The slab's 3 methods with dispersion agree on the sign, and span 0.14 eV, or 13% of r²SCAN+rVV10's value. RPBE, without dispersion, has the opposite sign to r²SCAN+rVV10."}, {"quantity": "the same, with the product in its settled form", "eV": {"r²SCAN+rVV10": 0.79, "optB88-vdW": 0.76, "rev-vdW-DF2": 0.67, "RPBE": -1.37}, "agreement": "The slab's 3 methods with dispersion agree on the sign, and span 0.12 eV, or 15% of r²SCAN+rVV10's value. RPBE, without dispersion, has the opposite sign to r²SCAN+rVV10."}, {"quantity": "desorption energy of the by-product, which includes the surface's relaxation afterwards, with no barrier searched for"}], "notes": ["Where two minima follow each other on the path, the saddle between them wasn't located. They can differ in conformation or in bonding."], "states": [{"state": "the path's start", "is": "a minimum", "energy_eV": -0.83, "lengths_Å": {"H182–C135": 5.26, "H181–H182": 3.07, "H181–Ru81": 1.77, "N134–Ru82": 2.05, "N134–Ru86": 2.66, "C135–Ru81": 2.06, "C135–Ru86": 2.42}, "bonded_neighbours_Å": {"Ru81": "H181 1.77, C135 2.06, 9 Ru at 2.64 to 2.80", "Ru82": "N134 2.05, 9 Ru at 2.57 to 2.77", "Ru86": "C135 2.42, 9 Ru at 2.57 to 2.74", "N134": "C133 1.35, C135 1.38, Ru82 2.05", "C135": "N134 1.38, C136 1.41, Ru81 2.06, Ru86 2.42", "H181": "Ru81 1.77, Ru85 1.81, Ru90 1.99", "H182": "Ru84 1.81, Ru85 1.89, Ru80 1.97"}, "bader_charges_e": {"Ru81": 0.19, "Ru82": 0.18, "Ru86": 0.08, "N134": -1.29, "C135": 0.23, "H181": -0.24, "H182": -0.28, "sum over the atoms from the gas": -0.53}, "work_function_eV": 2.65, "dipole_e_Å": 2.15, "other_bonds_since_the_reactants": "Ru80–H182, Ru84–H182, Ru85–H181, Ru85–H182 and Ru90–H181 formed"}, {"state": "saddle 1", "is": "a saddle", "energy_eV": 0.05, "lengths_Å": {"H182–C135": 3.72, "H181–H182": 2.12, "H181–Ru81": 1.79, "N134–Ru82": 2.05, "N134–Ru86": 2.72, "C135–Ru81": 2.05, "C135–Ru86": 2.52}, "angles_deg": {"H181–H182–C135": 37, "Ru81–C135–H182": 48, "Ru86–C135–H182": 109}, "imaginary_wavenumber_per_cm": 468, "bonded_neighbours_Å": {"Ru81": "H181 1.79, C135 2.05, 9 Ru at 2.61 to 2.83", "Ru82": "N134 2.05, 9 Ru at 2.57 to 2.78", "Ru86": "C135 2.52, 9 Ru at 2.57 to 2.74", "N134": "C133 1.34, C135 1.37, Ru82 2.05", "C135": "N134 1.37, C136 1.41, Ru81 2.05, Ru86 2.52", "H181": "Ru81 1.79, Ru85 1.82, Ru90 1.87", "H182": "Ru85 1.66, Ru76 1.78"}, "bader_charges_e": {"Ru81": 0.21, "Ru82": 0.19, "Ru86": 0.08, "N134": -1.3, "C135": 0.24, "H181": -0.23, "H182": -0.15}, "work_function_eV": 2.65, "dipole_e_Å": 2.16, "other_bonds_since_the_reactants": "Ru76–H182, Ru85–H181, Ru85–H182 and Ru90–H181 formed, and Ru80–C165 parted"}, {"state": "intermediate 1", "is": "a minimum", "energy_eV": -0.64, "lengths_Å": {"H182–C135": 2.58, "H181–H182": 2.51, "H181–Ru81": 1.77, "N134–Ru82": 2.05, "N134–Ru86": 2.68, "C135–Ru81": 2.06, "C135–Ru86": 2.43}, "other_bonds_since_the_reactants": "Ru76–H182, Ru77–H182, Ru81–H182, Ru85–H181 and Ru90–H181 formed"}, {"state": "intermediate 2", "is": "a minimum", "energy_eV": -0.47, "lengths_Å": {"H182–C135": 2.36, "H181–H182": 1.87, "H181–Ru81": 1.77, "N134–Ru82": 2.06, "N134–Ru86": 2.64, "C135–Ru81": 2.06, "C135–Ru86": 2.38}, "other_bonds_since_the_reactants": "Ru76–H181, Ru77–H182, Ru81–H182, Ru85–H181 and Ru94–C115 formed"}, {"state": "saddle 2", "is": "a saddle", "lengths_Å": {"H182–C135": 1.11, "H181–H182": 1.97, "H181–Ru81": 1.81, "N134–Ru82": 2.11, "N134–Ru86": 3.05, "C135–Ru81": 2.69, "C135–Ru86": 3.15}, "angles_deg": {"H181–H182–C135": 163, "Ru81–C135–H182": 37, "Ru86–C135–H182": 89}, "imaginary_wavenumber_per_cm": 66, "bonded_neighbours_Å": {"Ru81": "H181 1.81, H182 1.92, 9 Ru at 2.57 to 2.81", "Ru82": "N134 2.11, 9 Ru at 2.61 to 2.78", "Ru86": "9 Ru at 2.54 to 2.71", "N134": "C133 1.35, C135 1.36, Ru82 2.11", "C135": "H182 1.11, N134 1.36, C136 1.39", "H181": "Ru81 1.81, Ru76 1.82, Ru85 1.85", "H182": "C135 1.11, Ru81 1.92"}, "bader_charges_e": {"Ru81": 0.06, "Ru82": 0.15, "Ru86": 0.01, "N134": -1.27, "C135": 0.46, "H181": -0.27, "H182": 0.03}, "work_function_eV": 2.53, "dipole_e_Å": 2.25, "other_bonds_since_the_reactants": "Ru76–H181, Ru85–H181 and Ru94–C115 formed"}, {"state": "the path's end", "is": "a minimum", "energy_eV": 0.28, "lengths_Å": {"H182–C135": 1.09, "H181–H182": 2.48, "H181–Ru81": 1.8, "N134–Ru82": 2.17, "N134–Ru86": 3.08, "C135–Ru81": 3.09, "C135–Ru86": 3.19}, "bonded_neighbours_Å": {"Ru81": "H181 1.80, 9 Ru at 2.55 to 2.76", "Ru82": "N134 2.17, 9 Ru at 2.62 to 2.78", "Ru86": "9 Ru at 2.53 to 2.72", "N134": "C133 1.35, C135 1.36, Ru82 2.17", "C135": "H182 1.09, N134 1.36, C136 1.38", "H181": "Ru81 1.80, Ru76 1.85, Ru85 1.89", "H182": "C135 1.09"}, "bader_charges_e": {"Ru81": 0.04, "Ru82": 0.13, "Ru86": 0.01, "N134": -1.27, "C135": 0.47, "H181": -0.27, "H182": 0.05}, "work_function_eV": 2.51, "dipole_e_Å": 2.28, "other_bonds_since_the_reactants": "Ru76–H181, Ru85–H181 and Ru94–C115 formed"}, {"state": "the surface after the step", "is": "a minimum", "lengths_Å": {"H181–Ru81": 1.81}, "bonded_neighbours_Å": {"Ru81": "H181 1.81, 9 Ru at 2.57 to 2.78", "Ru82": "9 Ru at 2.54 to 2.74", "Ru86": "9 Ru at 2.53 to 2.77", "H181": "Ru81 1.81, Ru76 1.86, Ru85 1.88"}, "bader_charges_e": {"Ru81": 0.03, "Ru82": -0.06, "Ru86": -0.04, "H181": -0.28}, "work_function_eV": 2.76, "dipole_e_Å": 2.07, "other_bonds_since_the_reactants": "Ru76–H181 and Ru85–H181 formed"}, {"state": "the leaving gas", "is": "a molecule of C₅H₅N", "lengths_Å": {"H182–C135": 1.09}, "bonded_neighbours_Å": {"N134": "C135 1.33, C133 1.33", "C135": "H182 1.09, N134 1.33, C136 1.39", "H182": "C135 1.09"}, "bader_charges_e": {"N134": -1.24, "C135": 0.58, "H182": 0.03}, "homo_lumo_gap_eV": {"r²SCAN+rVV10": 4.56}}, {"state": "the settled product", "bonded_neighbours_Å": {"Ru81": "9 Ru at 2.55 to 2.71", "Ru82": "H181 1.88, 9 Ru at 2.54 to 2.76", "Ru86": "H181 1.90, 9 Ru at 2.54 to 2.75", "H181": "Ru82 1.88, Ru86 1.90, Ru87 1.92"}, "bader_charges_e": {"Ru81": -0.04, "Ru82": 0.03, "Ru86": 0.05, "H181": -0.31}, "work_function_eV": 2.75, "dipole_e_Å": 2.07}], "vibrations_at_its_top": {"method": "r²SCAN+rVV10, harmonic, with imaginary wavenumbers written as negative", "moving_atoms": "C5H6N", "zero_point_energy_less_the_reactants_eV": 0.23, "wavenumbers_per_cm": [3210, 3208, 3166, 3159, 2785, 1581, 1564, 1484, 1434, 1347, 1311, 1251, 1238, 1161, 1127, 1117, 1062, 1049, 1000, 982, 956, 924, 881, 801, 734, 702, 645, 615, 434, 414, 205, 191, 171, 125, 114, -53]}, "positions_Å": {"saddle 2": "Ru76 12.21 0.77 12.37; Ru81 10.78 3.18 12.31; Ru82 8.11 3.14 12.36; Ru85 13.55 3.14 12.30; Ru86 9.46 5.43 12.27; C131 9.25 4.25 17.00; C132 7.91 4.13 16.65; C133 7.57 3.79 15.35; N134 8.48 3.49 14.41; C135 9.79 3.56 14.78; C136 10.20 3.97 16.04; H137 9.54 4.52 18.01; H138 7.12 4.30 17.36; H139 6.53 3.74 15.03; H140 11.26 3.99 16.25; H181 12.13 2.38 13.21; H182 10.52 2.96 14.20", "the surface after the step": "Ru76 12.21 0.78 12.39; Ru81 10.75 3.16 12.31; Ru82 8.14 3.14 12.28; Ru85 13.53 3.13 12.30; Ru86 9.45 5.38 12.28; H181 12.09 2.42 13.28"}, "notes_on_the_results": {"doubts": ["At the path's start H181–H182 parted already. No saddle was located for that, and one may lie higher.", "By intermediate 2, Ru94–C115 formed too. The energies include that."]}}], "notes_on_the_results": {"doubts": ["The layer is crowded, in that its weakest molecule gains 1.0 eV less than a lone one in r²SCAN+rVV10. Any one molecule's loss can relieve that, so a fast loss may only thin the layer."]}, "run_times": ["r²SCAN+rVV10 relaxation, with the learned potential PET-MAD choosing the steps, 8 runs (171 to 182 atoms): 172 to 651 s each on 16 vCPUs (AMD EPYC, Intel Xeon).", "r²SCAN+rVV10 single point, with a search for lower electronic states, 19 runs (171 to 182 atoms): 1,542 to 4,753 s each on 16 vCPUs (AMD EPYC, Intel Xeon).", "r²SCAN+rVV10 relaxation of a molecule in the DFT code, with the learned potential PET-MAD choosing the steps, 3 runs (2 to 11 atoms): 15 to 24 s each on 8 vCPUs (AMD EPYC).", "r²SCAN+rVV10 single point of a molecule in the DFT code, with a search for lower electronic states, 3 runs (2 to 11 atoms): 15 to 57 s each on 8 vCPUs (AMD EPYC).", "search for the step's paths with the learned potential PET-MAD and D3(BJ) (182 atoms): 6,028 s on 32 vCPUs (AMD EPYC).", "r²SCAN+rVV10 search for saddles and their ends in the DFT code, with the learned potential PET-MAD choosing the steps, 6 runs (182 atoms): 2,315 to 13,374 s each on 16 vCPUs (AMD EPYC, Intel Xeon).", "anneals by molecular dynamics, and relaxations with a learned potential, and not DFT, 2 runs (171 atoms): 20 to 24 s each on one shared H100.", "rev-vdW-DF2 single point of a molecule in the DFT code, with a search for lower electronic states, 3 runs (2 to 11 atoms): 9 to 47 s each on 8 vCPUs (AMD EPYC, Intel Xeon).", "optB88-vdW single point of a molecule in the DFT code, with a search for lower electronic states, 3 runs (2 to 11 atoms): 10 to 49 s each on 8 vCPUs (AMD EPYC, Intel Xeon).", "RPBE single point of a molecule in the DFT code, with a search for lower electronic states, 3 runs (2 to 11 atoms): 5 to 26 s each on 8 vCPUs (AMD EPYC, Intel Xeon).", "rev-vdW-DF2 single point, with a search for lower electronic states, 2 runs (171 to 180 atoms): 828 to 1,184 s each on 16 vCPUs (AMD EPYC, Intel Xeon).", "optB88-vdW single point, with a search for lower electronic states, 2 runs (171 to 180 atoms): 769 to 840 s each on 16 vCPUs (AMD EPYC).", "RPBE single point, with a search for lower electronic states, 2 runs (171 to 180 atoms): 615 to 758 s each on 16 vCPUs (AMD EPYC).", "rev-vdW-DF2 single points on 6 structures in the DFT code, with a search for lower electronic states (182 atoms): 4,987 s on 16 vCPUs (AMD EPYC).", "optB88-vdW single points on 6 structures in the DFT code, with a search for lower electronic states (182 atoms): 5,755 s on 16 vCPUs (AMD EPYC).", "RPBE single points on 6 structures in the DFT code, with a search for lower electronic states (182 atoms): 4,586 s on 16 vCPUs (AMD EPYC).", "rev-vdW-DF2 single points on 5 structures in the DFT code, with a search for lower electronic states (182 atoms): 5,567 s on 16 vCPUs (AMD EPYC).", "optB88-vdW single points on 5 structures in the DFT code, with a search for lower electronic states (182 atoms): 3,743 s on 16 vCPUs (AMD EPYC).", "RPBE single points on 5 structures in the DFT code, with a search for lower electronic states (182 atoms): 3,318 s on 16 vCPUs (AMD EPYC).", "r²SCAN+rVV10 force constants by finite differences in the DFT code, 5 runs (171 to 182 atoms): 330 to 4,563 s each on 16 vCPUs (AMD EPYC).", "r²SCAN+rVV10 force constants by finite differences in the DFT code, 2 runs (2 to 11 atoms): 29 to 188 s each on 8 vCPUs (AMD EPYC)."]}